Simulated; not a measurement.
{"formula": "ZnSb2O4", "space_group": "P4_2/mbc", "property": "Mössbauer parameters", "of": {"nucleus": "121Sb"}, "method": {"name": "r²SCAN", "program": "dft", "known_error": "In our tests its isomer shifts missed 16 measured ones by 0.5 mm/s on average, and its quadrupole couplings missed 83 measured ones of various elements, three of them Sb's, by 10% in the median."}, "notes": ["The parameters are for atoms at rest. Velocities are for the γ ray of 37.13 keV. The coupling is eQVzz, for the ground level's tabulated quadrupole moment Q of −543 mb (Stone, IAEA, INDC(NDS)-0833, 2021).", "The isomer shift is against InSb, from the density at the nucleus by a straight line that is fitted to the measured shifts of 16 sites. In our tests that line put InSb itself at +0.47 mm/s, and not at zero. How well it ranks similar crystals hasn't been tested.", "Spin–orbit coupling is left out, which can move the gradients at and beside Sb. In our tests it moved some heavy elements' by next to nothing, and Bi's in Bi₂Se₃ by over half.", "The remaining notes are on the crystal's structure and ground state.", "The gap in r²SCAN is typically 20 to 30% too narrow, by our tests."], "caution": "The crystal's structure or ground state is in some doubt; see the notes after the results.", "values": {"sites": {"Sb": {"isomer_shift_mm_per_s": -2.63, "quadrupole_coupling_mm_per_s": 16.72, "Vzz_1e21_V_per_m2": -38.1, "asymmetry": 0.1, "Vzz_axis": "at right angles to c"}}}, "structure": {"cell": {"a": 8.559, "c": 5.949}, "sites": [["Zn", "4d", 0, 0.5, 0.25], ["Sb", "8h", 0.1633, 0.1782, 0], ["O", "8g", 0.1806, 0.6806, 0.25], ["O", "8h", 0.138, 0.4043, 0]], "relaxed_in": "r²SCAN", "starting_structure": "a measured one from the Crystallography Open Database"}, "ground_state": {"method": "r²SCAN", "program": "dft", "energy_above_hull_meV_per_atom": 0, "magnetic_order": "none"}, "notes_on_the_results": {"notes": ["By Löwdin's projections, Sb's valence shell holds 1.68 s and 1.96 p electrons, of which the p orbital along the axis of Vzz holds 0.89 electrons, and the two across it 0.54 each on average. These counts move charge from anions to cations, so they compare only between sites with like neighbours, and to about 0.03 electron. In our tests such counts followed large changes of a gradient, but not always those of about 10%. In a few test crystals an s electron was worth about −19 mm/s of shift, and a p electron +1.", "The remaining notes are on the crystal's structure and ground state.", "Learned potentials relaxed some other structures of this formula and put them higher, and DFT didn't calculate them, so one may still be lower."]}, "run_times": {"this_property": ["r²SCAN single point with electric field gradients (28 atoms, 90 k-points): 24 s on 4 vCPUs (AMD EPYC).", "r²SCAN single point (28 atoms, 90 k-points): 37 s on 4 vCPUs (AMD EPYC).", "Together these used 4.1 vCPU-minutes."]}}